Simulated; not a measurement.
{"material": "amorphous SiO₂/largely crystalline HfO₂ with an oxide layer of 75% Ti and 25% Bi", "family": "dipole layers between amorphous silica and largely crystalline hafnia", "design": {"dopant": "Ti", "codopant": "Bi", "share": 25}, "added_cations_1e14_per_cm2": {"Bi": 1.81, "Ti": 5.44}, "method": "Learned potentials made this structure. NEP89 quenched the two films, and PET-MAD relaxed them, and then, with every mass set to 25 u, melted the middle of the stack at 5000 K, held it at 3200 K for 4.5 ps, cooled it to 1400 K in 9 ps and then to 100 K, and relaxed it. r²SCAN at 500 eV (PAW, Γ point, dipole correction) then relaxed it for up to 12 steps, towards 0.12 eV/Å. Atoms tagged 0 stayed where the potentials put them, and those tagged 2 moved as one body. The undoped stacks' and crystalline oxides' values were calculated beforehand in the DFT code, with the same PAW files. A threshold shift is the vacuum step of a blank, which is the same stack with a layer of HfO₂, less this stack's.", "check_against_measurements": "This method missed its check: for six elements, differences between mean shifts were 0.32 V off, where 0.25 was allowed and predicting no change gives 0.44. That supports a large change's direction, and not its size. The other quantities are unchecked. No measured shift was compared for Bi. Measured with Ti alone, in other stacks: about +0.25 V for 1 nm of its oxide (Maeng et al., Applied Physics Letters 96, 082905, 2010).", "limits": "There is no silicon channel, gate metal or fixed charge, and the layer was put at the interface by hand. The potentials have no explicit long-range electrostatics. PET-MAD's energies favour large dipoles more than r²SCAN's do, so it probably exaggerates differences between layers. The slab's free faces can set its gap. The melt's height is fixed by an assumed volume for each oxide, which the added thickness mostly repeats.", "note": "This is one small glass. Its step scatters from glass to glass by 0.6 to 1.2 V, depending on the layer, so only the mean of many is a prediction. A state's shares are as the DFT code divides it among the atoms, and another division would give other shares.", "zero_of_the_shifts": "The blank only adds HfO₂ to HfO₂, which should shift nothing, yet its vacuum step lies 0.26 ± 0.05 V from that of the stack with no layer, for an unknown cause. So the zero of these shifts is unsure by about that much, and those from the blank were mostly more negative than the measured ones.", "threshold_shift_of_all_cells_V": {"mean": -0.28, "standard_error": 0.057, "cells": 126, "mean_from_the_stack_with_no_layer": -0.018}, "r2SCAN": {"vacuum_step_hafnia_less_silica_eV": -1.47, "slab_gap_eV": 2.913, "highest_filled_state_shares": {"O": 0.94, "Si": 0.0, "Hf": 0.05, "Bi": 0.0, "Ti": 0.01}, "lowest_empty_state_shares": {"O": 0.19, "Si": 0.0, "Hf": 0.03, "Bi": 0.0, "Ti": 0.78}, "threshold_shift_V": -0.122, "largest_force_left_eV_per_angstrom": 0.108, "dopants": {"Bi": {"effective_coordination_number": 3.46, "oxygen_bond_angstrom": 2.183, "share_of_its_oxygens_on_Si": 0.43, "share_of_its_oxygens_on_Hf": 0.43}, "Ti": {"effective_coordination_number": 4.57, "oxygen_bond_angstrom": 1.892, "share_of_its_oxygens_on_Si": 0.24, "share_of_its_oxygens_on_Hf": 0.72}}, "Si_O_Si_bridges": 43, "oxygens_on_one_Si": 10, "O_O_bonds": 0}, "structure_from_the_learned_potentials": {"cell_angstrom": [10.5, 10.5, 29.0], "elements": "O O O Si O Si O Si O O O Si Si O Si O Si O O Si O O O Si Si O O O Si Si O Si O Si O Si O Si O Si O O Si O Si O O O O Si O O O O O O O O O O Si O Si O Si O O O O O Si O O O O O Hf O Hf Hf Hf Hf O O O O Hf O O Hf O O Hf O O Hf O O Hf O O O Hf O O O O Hf O Hf Hf O O O Hf O Hf O Hf O Hf O O Hf O O O O O O O O O O Hf Hf O Hf O Hf O O Hf O O O Bi O Bi Ti O O O O O O O Ti O O Ti O O Ti Ti O Ti", "tags": "00010110010111000001011011011100011010101001101101001010110000110101000111112111221121212222221222112111212122122211121211122221211211212212211211111111111111111111111", "positions_angstrom": [[5.747, 2.725, 7.582], [1.735, 3.892, 5.614], [0.318, 4.396, 7.76], [6.15, 3.207, 9.057], [6.294, 5.914, 7.443], [3.534, 3.75, 10.416], [2.304, 4.184, 9.462], [0.259, 4.372, 6.133], [9.318, 0.576, 5.352], [10.238, 4.142, 13.267], [5.131, 6.697, 5.347], [8.118, 9.739, 12.441], [0.912, 4.932, 9.194], [1.57, 0.232, 11.707], [8.843, 1.992, 6.012], [10.344, 5.91, 5.73], [7.461, 5.685, 8.545], [9.013, 8.357, 5.992], [1.593, 8.544, 7.716], [6.498, 7.793, 10.688], [6.5, 4.325, 5.392], [5.599, 8.821, 9.78], [7.589, 9.43, 13.939], [5.953, 2.95, 5.993], [1.513, 8.079, 9.26], [6.106, 7.199, 14.577], [3.918, 0.04, 8.579], [10.469, 4.7, 10.513], [10.452, 5.276, 12.054], [4.232, 8.932, 8.92], [9.634, 3.344, 5.522], [9.035, 6.769, 6.194], [1.346, 0.962, 8.385], [2.764, 5.308, 12.934], [5.63, 2.307, 12.71], [6.416, 5.857, 5.813], [0.449, 8.845, 10.18], [2.049, 9.017, 6.234], [6.389, 1.985, 10.081], [10.226, 0.905, 8.415], [7.092, 6.556, 9.846], [4.352, 7.884, 7.685], [3.193, 3.701, 6.342], [1.198, 6.518, 9.161], [5.49, 6.457, 13.282], [0.735, 9.336, 5.376], [3.004, 8.42, 9.868], [6.258, 5.022, 13.242], [9.304, 1.963, 7.581], [6.83, 2.041, 11.65], [8.743, 6.346, 7.767], [9.842, 10.011, 7.689], [1.396, 5.99, 12.345], [4.4, 3.028, 5.429], [7.687, 8.607, 11.368], [3.531, 5.275, 6.823], [4.926, 4.083, 9.635], [2.494, 4.215, 14.077], [7.236, 1.981, 5.677], [2.794, 10.474, 6.341], [9.833, 9.723, 6.088], [7.792, 6.409, 5.239], [0.206, 10.218, 11.05], [7.912, 3.26, 11.759], [3.943, 6.858, 6.449], [9.941, 0.769, 10.015], [7.516, 4.09, 8.862], [9.006, 5.971, 12.316], [2.828, 7.73, 5.636], [3.059, 2.506, 7.464], [2.815, 0.906, 7.694], [7.44, 0.61, 11.969], [4.454, 5.475, 18.395], [7.28, 0.003, 18.034], [7.463, 2.738, 17.912], [2.184, 8.103, 20.138], [0.45, 5.624, 23.331], [6.967, 7.784, 17.749], [0.725, 4.081, 15.143], [5.705, 9.39, 18.228], [2.201, 8.288, 22.226], [7.448, 5.625, 23.331], [5.487, 1.612, 15.66], [2.205, 0.201, 19.667], [7.45, 6.877, 21.747], [8.756, 7.809, 15.766], [9.199, 8.288, 22.229], [7.788, 3.412, 14.553], [7.447, 4.153, 21.943], [5.696, 3.037, 22.233], [0.448, 9.403, 21.943], [9.197, 4.477, 23.758], [7.45, 0.372, 23.337], [7.447, 1.626, 21.755], [5.229, 4.384, 16.111], [0.449, 0.371, 23.337], [5.704, 9.725, 23.758], [2.199, 4.475, 23.761], [5.87, 3.158, 14.562], [0.947, 6.226, 15.216], [7.452, 9.406, 21.94], [2.345, 9.656, 16.157], [7.494, 1.256, 19.536], [5.624, 0.206, 19.904], [5.694, 1.669, 23.709], [0.833, 7.956, 17.839], [2.197, 6.917, 23.699], [9.015, 3.995, 18.291], [5.699, 6.92, 23.701], [3.948, 5.624, 23.329], [3.933, 1.346, 19.637], [3.945, 4.151, 21.941], [9.197, 9.723, 23.761], [9.2, 1.667, 23.709], [10.179, 6.759, 16.539], [9.669, 4.718, 16.413], [5.697, 3.814, 18.205], [2.196, 1.665, 23.712], [0.467, 7.092, 19.645], [5.696, 4.479, 23.755], [7.547, 6.981, 19.429], [5.682, 7.844, 20.008], [3.828, 2.901, 18.274], [2.197, 3.034, 22.236], [0.448, 6.876, 21.746], [3.949, 6.877, 21.746], [2.201, 9.722, 23.756], [9.191, 7.996, 20.121], [9.201, 6.918, 23.703], [9.575, 6.003, 18.592], [2.21, 2.756, 20.149], [0.449, 1.624, 21.754], [9.286, 0.419, 19.806], [0.493, 3.14, 18.32], [9.197, 3.036, 22.235], [3.787, 6.894, 19.635], [3.946, 1.626, 21.754], [5.702, 8.288, 22.227], [9.14, 2.968, 20.052], [3.951, 0.372, 23.336], [3.953, 9.404, 21.943], [3.713, 0.244, 13.952], [0.445, 1.389, 19.588], [0.449, 4.151, 21.944], [3.878, 6.319, 13.642], [3.594, 4.746, 11.688], [3.676, 5.886, 16.224], [2.155, 4.494, 16.794], [3.633, 0.394, 11.81], [4.176, 0.355, 15.676], [3.996, 0.129, 17.884], [9.716, 9.895, 12.297], [3.732, 8.123, 18.078], [0.8, 0.428, 17.71], [0.244, 2.155, 15.339], [3.345, 2.238, 10.869], [5.716, 2.806, 20.007], [8.158, 4.428, 13.073], [1.994, 5.579, 19.452], [7.215, 5.073, 18.912], [1.306, 0.842, 15.992], [5.565, 9.428, 16.114], [5.549, 7.244, 11.884], [2.298, 9.508, 17.996], [2.195, 3.91, 18.59], [2.807, 1.696, 16.049], [7.08, 8.485, 15.411]]}, "structure_after_r2SCAN": {"cell_angstrom": [10.5, 10.5, 29.0], "elements": "O O O Si O Si O Si O O O Si Si O Si O Si O O Si O O O Si Si O O O Si Si O Si O Si O Si O Si O Si O O Si O Si O O O O Si O O O O O O O O O O Si O Si O Si O O O O O Si O O O O O Hf O Hf Hf Hf Hf O O O O Hf O O Hf O O Hf O O Hf O O Hf O O O Hf O O O O Hf O Hf Hf O O O Hf O Hf O Hf O Hf O O Hf O O O O O O O O O O Hf Hf O Hf O Hf O O Hf O O O Bi O Bi Ti O O O O O O O Ti O O Ti O O Ti Ti O Ti", "tags": "00010110010111000001011011011100011010101001101101001010110000110101000111112111221121212222221222112111212122122211121211122221211211212212211211111111111111111111111", "positions_angstrom": [[5.747, 2.725, 7.582], [1.735, 3.892, 5.614], [0.318, 4.396, 7.76], [6.155, 3.209, 9.045], [6.294, 5.914, 7.443], [3.518, 3.8, 10.345], [2.326, 4.285, 9.38], [0.259, 4.372, 6.133], [9.318, 0.576, 5.352], [10.153, 4.2, 13.146], [5.131, 6.697, 5.347], [8.102, 9.792, 12.414], [0.897, 4.968, 9.167], [1.544, 0.311, 11.7], [8.843, 1.992, 6.012], [10.344, 5.91, 5.73], [7.461, 5.685, 8.545], [9.013, 8.357, 5.992], [1.593, 8.544, 7.716], [6.525, 7.854, 10.638], [6.5, 4.325, 5.392], [5.616, 8.856, 9.724], [7.489, 9.448, 13.868], [5.953, 2.95, 5.993], [1.499, 8.104, 9.266], [5.953, 7.228, 14.545], [3.918, 0.04, 8.579], [10.43, 4.683, 10.449], [10.375, 5.331, 11.951], [4.23, 8.934, 8.908], [9.634, 3.344, 5.522], [9.035, 6.769, 6.194], [1.346, 0.962, 8.385], [2.683, 5.389, 12.805], [5.538, 2.342, 12.582], [6.416, 5.857, 5.813], [0.457, 8.895, 10.19], [2.049, 9.017, 6.234], [6.381, 1.952, 10.028], [10.226, 0.905, 8.415], [7.093, 6.579, 9.834], [4.352, 7.884, 7.685], [3.193, 3.701, 6.342], [1.118, 6.561, 9.17], [5.4, 6.536, 13.197], [0.735, 9.336, 5.376], [3.004, 8.417, 9.862], [6.145, 5.094, 13.119], [9.304, 1.963, 7.581], [6.797, 2.072, 11.595], [8.743, 6.346, 7.767], [9.842, 10.011, 7.689], [1.317, 6.056, 12.216], [4.4, 3.028, 5.429], [7.71, 8.709, 11.276], [3.531, 5.275, 6.823], [4.944, 4.097, 9.624], [2.436, 4.3, 13.959], [7.236, 1.981, 5.677], [2.794, 10.474, 6.341], [9.833, 9.723, 6.088], [7.792, 6.409, 5.239], [0.19, 10.261, 11.058], [7.828, 3.337, 11.674], [3.943, 6.858, 6.449], [9.921, 0.791, 10.01], [7.516, 4.09, 8.862], [8.933, 6.034, 12.207], [2.828, 7.73, 5.636], [3.059, 2.506, 7.464], [2.815, 0.906, 7.694], [7.472, 0.703, 11.998], [4.277, 5.567, 18.186], [7.048, 0.096, 17.789], [7.249, 2.826, 17.662], [1.959, 8.175, 19.891], [0.218, 5.692, 23.079], [6.783, 7.905, 17.488], [0.636, 4.068, 14.992], [5.477, 9.485, 18.018], [1.969, 8.356, 21.974], [7.217, 5.692, 23.079], [5.295, 1.755, 15.572], [1.98, 0.255, 19.426], [7.219, 6.945, 21.495], [8.596, 7.764, 15.56], [8.968, 8.356, 21.977], [7.631, 3.487, 14.442], [7.216, 4.221, 21.691], [5.465, 3.105, 21.981], [0.217, 9.471, 21.691], [8.966, 4.544, 23.506], [7.219, 0.44, 23.085], [7.216, 1.694, 21.503], [5.034, 4.502, 15.898], [0.218, 0.439, 23.085], [5.472, 9.793, 23.506], [1.968, 4.542, 23.508], [5.711, 3.247, 14.408], [0.87, 6.265, 15.026], [7.22, 9.473, 21.688], [2.163, 9.741, 15.915], [7.266, 1.355, 19.284], [5.395, 0.284, 19.677], [5.462, 1.737, 23.457], [0.651, 8.02, 17.601], [1.966, 6.985, 23.446], [8.805, 4.065, 18.029], [5.467, 6.988, 23.448], [3.716, 5.692, 23.077], [3.707, 1.425, 19.399], [3.714, 4.219, 21.688], [8.966, 9.791, 23.509], [8.969, 1.735, 23.457], [10.051, 6.773, 16.311], [9.542, 4.746, 16.172], [5.481, 3.903, 17.95], [1.965, 1.732, 23.459], [0.25, 7.161, 19.406], [5.465, 4.547, 23.503], [7.331, 7.06, 19.175], [5.47, 7.923, 19.747], [3.608, 2.987, 18.054], [1.965, 3.102, 21.984], [0.217, 6.944, 21.493], [3.718, 6.945, 21.493], [1.97, 9.79, 23.504], [8.968, 8.057, 19.865], [8.97, 6.986, 23.451], [9.395, 6.054, 18.346], [1.976, 2.802, 19.912], [0.217, 1.692, 21.502], [9.055, 0.503, 19.538], [0.291, 3.188, 18.063], [8.966, 3.104, 21.982], [3.568, 6.974, 19.394], [3.714, 1.693, 21.501], [5.47, 8.356, 21.974], [8.929, 3.048, 19.792], [3.72, 0.44, 23.084], [3.722, 9.472, 21.69], [3.655, 0.357, 13.772], [0.217, 1.452, 19.33], [0.218, 4.219, 21.691], [3.771, 6.441, 13.487], [3.561, 4.8, 11.61], [3.454, 6.01, 16.009], [1.984, 4.566, 16.612], [3.606, 0.44, 11.66], [4.023, 0.454, 15.503], [3.769, 0.217, 17.662], [9.71, 9.933, 12.317], [3.512, 8.189, 17.826], [0.587, 0.49, 17.455], [0.039, 2.169, 15.038], [3.268, 2.292, 10.769], [5.5, 2.882, 19.755], [8.069, 4.503, 12.986], [1.787, 5.656, 19.218], [7.019, 5.165, 18.63], [1.107, 0.898, 15.736], [5.348, 9.522, 15.912], [5.561, 7.368, 11.844], [2.07, 9.578, 17.761], [1.977, 3.976, 18.382], [2.581, 1.8, 15.805], [6.929, 8.526, 15.35]]}, "run_times": ["melt and quench of 2 cells with the learned potential PET-MAD, 64 runs (167 atoms): 2,158 to 6,281 s each on 4 vCPUs (AMD EPYC, Intel Xeon).", "r²SCAN relaxation, 128 runs (167 atoms): 103 to 1,185 s each on 16 vCPUs (AMD EPYC, Intel Xeon).", "HSE06 single point, 4 runs (167 atoms): 488 to 725 s each on 16 vCPUs (AMD EPYC, Intel Xeon)."]}